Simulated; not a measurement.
{"formula": "Tl2Np2PuS6", "space_group": "C2/m", "property": "magnetic ground state among collinear orders", "method": {"name": "r²SCAN+rVV10", "program": "dft", "known_error": "On compounds of Ce, Yb and the actinides in our tests, it told rightly whether a magnet has a net moment or is an antiferromagnet in 29 of 41, and gave moments to 30 of 43 that have no magnetic order."}, "notes": ["The moments are spins alone, and a site's is that within a sphere whose radius is about 0.4 of its atom's shortest bond.", "A label such as S1 counts that element's sites, in the structure's order.", "The values with spin–orbit coupling rest on a further run, with no atom moved and the spins started along c. All the others leave it out. A small change in an actinide's spin doesn't show that the coupling matters little.", "A partly filled 5f shell has several states in r²SCAN, and a calculation can end in one that is up to 0.1 eV per atom above the lowest, with another gap and another ranking of the magnetic orders.", "The moments on neptunium and plutonium are the spins alone, without the orbital moment, which opposes the spin and is usually as large or larger. The real moments on neptunium and plutonium, and their order, may be quite different, or they may vanish. With five 5f electrons plutonium's real moment is about 1 μB at most, and with six it is zero, so a larger spin here doesn't mean a larger real moment.", "r²SCAN+rVV10 can give a metal moments that are too large, or that the real one lacks, and can choose the wrong order."], "caution": "Some of these results are doubtful; see the notes after them.", "values": {"magnetic_order": "antiferromagnetic", "kind_of_order_is_decided_in_this_method": true, "net_moment_μB_per_formula_unit": 0.0, "site_moments_μB": {"Np": [3.41, -3.41], "Pu": [4.51, -4.48], "S1": [0.08, -0.08], "S2": [0.07, -0.07]}, "with_spin_orbit": {"sizes_of_spin_moments_μB": {"Np": 3.19, "Pu": 4.43}}, "without_it_on_the_same_k_points": {"sizes_of_spin_moments_μB": {"Np": 3.42, "Pu": 4.48}}, "list_of_orders": [{"order": "the ground state's order (spins opposed in none of the Np–Np pairs at 4.04 Å, none at 4.08 Å and all of the Np–Pu pairs at 7.73 Å)", "energy_meV_per_magnetic_atom": -6.0}, {"order": "parallel spins", "energy_meV_per_magnetic_atom": 0}, {"order": "spins opposed in half of the Np–Np pairs at 4.04 Å, 1/4 at 4.08 Å and 3/4 of the Np–Pu pairs at 7.73 Å", "energy_meV_per_magnetic_atom": 26}, {"order": "spins opposed in all of the Np–Np pairs at 4.04 Å, half at 4.08 Å and half of the Np–Pu pairs at 7.73 Å", "energy_meV_per_magnetic_atom": 30}, {"order": "Np opposed to Pu (spins opposed in none of the Np–Np pairs at 4.04 Å, none at 4.08 Å and all of the Np–Pu pairs at 7.73 Å)", "energy_meV_per_magnetic_atom": 87}]}, "structure": {"cell": {"a": 7.035, "b": 12.184, "c": 7.742, "beta": 107.62}, "sites": [["Tl", "4g", 0, 0.1677, 0], ["Np", "4h", 0, 0.3341, 0.5], ["Pu", "2c", 0, 0, 0.5], ["S", "4i", 0.2628, 0, 0.3017], ["S", "8j", 0.2309, 0.1665, 0.6973]], "relaxed_in": "r²SCAN+rVV10", "starting_structure": "a calculated one from the Alexandria database"}, "ground_state": {"method": "r²SCAN+rVV10", "program": "dft", "energy_above_hull_meV_per_atom": 59}, "notes_on_the_results": {"notes": ["By their coarse meshes of k-points, the list's energies can be several meV off.", "Spins are parallel out to 7.03 Å, and opposed in all of the Np–Pu pairs at 7.74 Å and in all of the Pu–Pu pairs at 7.74 Å. The spins form alternating (001) layers, 7.4 Å apart.", "This is the lowest state found from 13 collinear starts. The list's distances and energies, per Np or Pu atom, are from rougher runs with fewer k-points, on the structure relaxed from parallel spins. With the two compared states relaxed and with the full k-points, this state lies 4.4 meV per Np or Pu atom below parallel spins. The list leaves out further states, from +30 up.", "In its magnetic order, a distortion shifts atoms by up to 0.01 Å, which is averaged out in the structure that is given.", "r²SCAN puts the filled 5f levels of neptunium and plutonium too high and the empty ones too low, which can close a gap.", "Spin–orbit coupling takes the ground state's density of states at the Fermi level from 0.24 to 0.49 per eV per atom."]}}